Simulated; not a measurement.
{"formula": "K2Zn(NH2)4", "space_group": "P-1", "property": "lattice thermal conductivity", "of": {"temperature_K": 300}, "method": {"name": "the phonons' Boltzmann equation with three-phonon, four-phonon and isotope scattering, and wave-like tunnelling between branches, on forces from r²SCAN", "program": "The DFT code, phono3py 4.13 and FourPhonon 1.3, with our own scripts for the force constants", "known_error": "In our tests near 300 K, some in PBEsol, crystals that were too anharmonic for this method or had imaginary modes came out at 0.3 to 4 times the measured value."}, "notes": ["The crystal is taken as perfectly ordered, and any mixing of its elements on one kind of site, as in a solid solution, would usually lower the conductivity, and greatly if their masses differ widely.", "An element's sites are numbered in the order in which the structure lists them.", "Wavevectors q are in the reciprocal axes of the conventional cell.", "The remaining notes are on the crystal's structure and ground state.", "The gap in r²SCAN is typically 20 to 30% too narrow, by our tests."], "caution": "Some of these results are doubtful; see the notes after them.", "structure": {"cell": {"a": 6.688, "b": 7.427, "c": 7.888, "alpha": 72.67, "beta": 84.77, "gamma": 63.98}, "sites": [["K", "2i", 0.2036, 0.0639, 0.3203], ["K", "2i", 0.2499, 0.0026, 0.8654], ["Zn", "2i", 0.2845, 0.6003, 0.2306], ["N", "2i", 0.0744, 0.7262, 0.415], ["N", "2i", 0.0986, 0.694, 0.0024], ["N", "2i", 0.4601, 0.2812, 0.3323], ["N", "2i", 0.5039, 0.7343, 0.1812], ["H", "2i", 0.0311, 0.344, 0.5549], ["H", "2i", -0.0027, 0.6196, 0.0349], ["H", "2i", 0.1784, 0.6537, 0.5262], ["H", "2i", 0.2086, 0.6141, 0.9226], ["H", "2i", 0.3886, 0.3484, 0.7098], ["H", "2i", 0.3843, 0.7308, 0.6517], ["H", "2i", 0.4115, 0.2531, 0.4604], ["H", "2i", 0.3995, 0.317, 0.9179]], "relaxed_in": "r²SCAN", "starting_structure": "a calculated one from the Materials Project"}, "values": {"conductivity_W_per_m_K": null}, "ground_state": {"method": "r²SCAN", "program": "dft", "energy_above_hull_meV_per_atom": 0, "magnetic_order": "none"}, "notes_on_the_results": {"notes": ["The conductivity isn't settled, since the calculation gives its phonons a mean width of 85.7% of their frequencies, counting none as over 100%, which is too wide for the method, whose limit is 8%. That width may be the method's error, since the crystal has stiff bonds, with phonons up to 3474 cm⁻¹, and where such bonds swing, as in a molecular ion, this method can overstate four-phonon scattering. Without four-phonon scattering, whose calculated rates are unsure once they are so high, the mean width would be 5.4%. The fitted force constants give no imaginary phonon.", "The solution itself came to 2.73 W/(m K), as a mean over directions. That and the figures below may be far off, and count as no values. In our tests, crystals that were too anharmonic mostly came out at 0.4 to 0.9 times their measured conductivities, but CuI at 4 times. The force constants were fitted to the forces in 142 randomly displaced supercells, with Born charges found by perturbation theory with r²SCAN.", "By direction, the solution came to 3.47 W/(m K) along a, 1.59 along b and 3.33 along c, and its principal values are 1.28, 3.19 and 3.72. The lowest lies 10° from the normal to a and c.", "The heat capacity is 2.14 MJ/(m³ K). In displacements as large as classical thermal motion's, the cubic forces are 22% of the harmonic ones. The strongest bonds set that figure, which says little of a loosely held atom. Over all the modes, most of which carry little heat, the phonons' widths are on average 85.7% of their frequencies, and would be 5.4% without four-phonon scattering. Four-phonon collisions make 85% of the scattering of those that carry the heat.", "Half of the heat is carried by phonons below 29 cm⁻¹, and nine tenths below 64, in a spectrum that reaches 3474 and whose widest gap runs from 1584 to 3389. Half is carried by free paths of over 2.3 nm, in modes that hold 0.35% of the heat capacity. Half is carried by phonons that are faster than 2.3 km/s, and half by those that live longer than 0.84 ps. These medians follow whichever modes still carry the heat, so more scattering can raise them. Those figures are of the mean over directions. In the worst one, half of the heat is carried by modes that hold 0.20% of the heat capacity, and the carriers' velocities have a median component that way of 1.7 km/s, and their lifetimes a median of 0.82 ps. In the best, those are 0.22%, 1.8 km/s and 0.97 ps.", "By frequency, 12% of the heat is carried below 20 cm⁻¹, and from there, in steps of 10 cm⁻¹, the shares are 40, 13, 18, 4, 4, 2, 1 and 1%, with 4% above 100. By branch, counted from the lowest at each wavevector, the first 6 carry 23, 36, 29, 3, 3 and 1%, and the other 84 together 6%.", "These are the 8 modes with the largest shares of the heat on this mesh of 175 wavevectors, each with its number of equivalent wavevectors, its frequency, speed and lifetime, and their joint share: branch 3 at q = (0, 0, 1/5), ×2, 30 cm⁻¹, 3.4 km/s, 2.5 ps, 8.3%; branch 2 at q = (0, 0, 1/5), ×2, 20 cm⁻¹, 3.0 km/s, 2.1 ps, 5.5%; branch 3 at q = (1/7, 0, 0), ×2, 26 cm⁻¹, 3.3 km/s, 1.8 ps, 4.9%; branch 2 at q = (1/7, 1/5, 0), ×2, 22 cm⁻¹, 2.4 km/s, 2.8 ps, 4.9%; branch 1 at q = (1/7, 0, 0), ×2, 18 cm⁻¹, 2.6 km/s, 2.4 ps, 4.0%; branch 3 at q = (0, 1/5, 0), ×2, 42 cm⁻¹, 3.7 km/s, 0.84 ps, 3.4%; branch 2 at q = (0, 1/5, 0), ×2, 23 cm⁻¹, 2.2 km/s, 2.2 ps, 3.1%; branch 3 at q = (1/7, 1/5, 0), ×2, 41 cm⁻¹, 3.7 km/s, 0.70 ps, 2.9%. The modes nearest Γ also stand for the longer waves that the mesh misses, so their shares, and those of the lowest frequencies, depend on the mesh. The four-phonon rates are sampled at random, so the lifetime and share of a mode that is scattered mostly that way can be far off.", "It would be 27% higher without four-phonon scattering, the same with one isotope of each element, and the same by relaxation times. Tunnelling between modes gives 97% of it, or 2.6 W/(m K), which is left out of the shares of the heat above. In grains of 100 nm, whose walls scatter every phonon, it is 2.73 W/(m K), or 100% as much. That includes 2.6 W/(m K) of tunnelling, which was calculated again with the walls' scattering added to the modes' widths. Of the heat in those grains, tunnelling aside, half is carried below 29 cm⁻¹ and nine tenths below 65, and the lowest three branches carry 87%. With tunnelling, the conductivity within such a grain is 3.47 W/(m K) along a, 1.59 along b and 3.33 along c. Tunnelling isn't calculated again for the mean values without four-phonon scattering and with one isotope of each element, but is held at 2.6 W/(m K).", "By the fitted force constants, the lowest optical mode at Γ is 61 cm⁻¹, with 48% of its kinetic energy on Zn, 27% on K (21% on K1) and 20% on N; and the lowest mode of the waves that double the cell, at q = (1/2, 1/2, 0), is 22 cm⁻¹, with 38% of its kinetic energy on Zn, 35% on K (21% on K1 and 14% on K2) and 23% on N. Under 40 cm⁻¹ the fit can be off by tens of cm⁻¹, and can hide a weak instability. A mode can be low because its atoms are heavy, so these shares needn't show which atom is held most loosely.", "At 300 K its phonons are strongly damped. Heat then also shifts their frequencies, which is left out, and can change the value by a third or more. The widths and the four-phonon share may be too high, and the conductivity too low, since the crystal has stiff bonds, with phonons up to 3474 cm⁻¹, and where such bonds swing, as in a molecular ion, this method can overstate four-phonon scattering. Hydrogen's zero-point motion is large, and its effect on the force constants is left out. In our test, r²SCAN gave LiH 1.5 times its measured conductivity, and NaH 3 times a pressed pellet's.", "In its harmonic spectrum, by frozen waves, a mode at Γ or on the zone's boundary is too soft, beside the calculation's noise, to be sure of its frequency or that it's real."]}, "run_times": {"this_property": ["Drawing of randomly displaced supercells: 7 s on 4 vCPUs (Intel Xeon).", "r²SCAN single point, 138 runs: from 3 s (120 atoms, 2 k-points) to 25 s (150 atoms, 4 k-points) on 16 vCPUs, summing to 17 min.", "r²SCAN single point, 8 runs (90 atoms, 2 k-points): 10 to 14 s each on 4 vCPUs (Intel Xeon), summing to 92 s.", "r²SCAN DFPT permittivity and Born charges with their ground state (30 atoms, 48 k-points, further k-points of its own for the field's response): 45 s on 16 vCPUs (Intel Xeon).", "phono3py and FourPhonon, phonon Boltzmann transport with three-phonon scattering and randomly sampled four-phonon processes, after a fit of force constants to given forces (30 atoms, 175 three-phonon q-points): 26 min on 32 vCPUs (Intel Xeon).", "Together these used 19 vCPU-hours."]}}